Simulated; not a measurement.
{"formula": "TlVO2(SO4)·3H2O", "space_group": "P2_1", "property": "refractive index and optical absorption", "method": {"name": "r²SCAN by independent particles, moved to HSE06's gap, without excitons, local fields, phonons or spin–orbit coupling", "program": "dft", "known_error": "In our tests on 54 crystals with direct gaps over 1.2 eV, it missed the refractive index measured below the gap by 3% on average, while Abbe numbers were about a quarter too high, and absorption near the edge was often only half the measured."}, "notes": ["If p, d or f levels of Tl form a band edge, spin–orbit coupling mixes them, which can brighten a weak or forbidden transition, though not one that parity forbids.", "The onsets share the error of HSE06's gap. In our tests on 35 oxides of early transition metals to which it gave over 4 eV, HSE06's gap was always wider than the measured one, mostly an edge of absorption, by 1.0 eV on average.", "Coordinates of k are in the reciprocal axes of the conventional cell.", "The remaining notes are on the crystal's structure and ground state.", "In our tests on thirteen oxides of pentavalent V, the gap in r²SCAN was from 13% narrower than the measured one to 30% wider, and more often wider."], "structure": {"cell": {"a": 6.212, "b": 9.797, "c": 6.703, "beta": 107.99}, "sites": [["Tl", "2a", 0.1794, -0.0034, 0.1784], ["V", "2a", 0.123, 0.3418, 0.3765], ["H", "2a", 0.0266, 0.1083, 0.6489], ["H", "2a", 0.1906, 0.613, 0.2675], ["H", "2a", 0.2794, 0.5499, 0.6921], ["H", "2a", 0.3252, 0.4161, 0.8177], ["H", "2a", 0.3897, 0.6881, 0.076], ["H", "2a", 0.4694, 0.1968, 0.6903], ["S", "2a", 0.4141, 0.847, 0.7346], ["O", "2a", 0.0449, 0.2895, 0.137], ["O", "2a", 0.0681, 0.5538, 0.2881], ["O", "2a", 0.1821, 0.2006, 0.5164], ["O", "2a", 0.1787, 0.8725, 0.5882], ["O", "2a", 0.2258, 0.4559, 0.6887], ["O", "2a", 0.3777, 0.7097, 0.2134], ["O", "2a", 0.4402, 0.3886, 0.3977], ["O", "2a", 0.4419, 0.7019, 0.7885], ["O", "2a", 0.4609, 0.9341, 0.9186]], "relaxed_in": "r²SCAN", "starting_structure": "a calculated one from the Materials Project"}, "values": {"refractive_index_at_long_wavelengths": 1.79, "electronic_permittivity": 3.21, "refractive_index_at_589_nm": 1.83, "refractive_index_at_589_nm_by_polarisation": {"along a": 1.77, "along b": 1.82, "perpendicular to the ab plane": 1.9}, "birefringence_at_long_wavelengths": 0.119, "birefringence_at_589_nm": 0.13, "abbe_number": 27, "onset_of_direct_absorption_at_1_per_μm_eV": 4.11, "onset_above_band_gap_eV": 0.04, "onset_of_direct_absorption_at_10_per_μm_eV": 4.63, "direct_absorption_at_589_nm_per_μm": 0, "efficiency_of_an_ideal_solar_cell_0.5_μm_thick_by_direct_absorption_percent": 0.0}, "ground_state": {"method": "r²SCAN", "program": "dft", "energy_above_hull_meV_per_atom": 1, "magnetic_order": "none"}, "notes_on_the_results": {"notes": ["Every transition is moved up by 1.06 eV, which makes the least direct gap 4.10 eV, as in HSE06. The band gap in HSE06 is 4.07 eV, and without phonons nothing is absorbed between the two.", "The transition across r²SCAN's least direct gap, at the zone-boundary point k = (0.5, 0, 0), is weak: its Kane energy 2|p|²/m is 0.02 eV, as a mean over polarisations. That is summed over the 2 transitions within about 0.03 eV of the lowest. The first transition at that point whose mean Kane energy is 1 eV or more lies 3.03 eV higher.", "The polarisations' onsets lie close together: their spread, from where one reaches 1 per μm to where all do, is 0.02 eV.", "Up to 11 eV, the mean ε₂, smoothed, has 5 peaks, of which the lowest in energy and the most prominent are 2.9 at 5.1 eV, 2.3 at 6.3 eV, 3.8 at 8.3 eV and 3.9 at 8.9 eV."]}, "run_times": {"this_property": ["HSE06 single point with band energies (36 atoms, 24 k-points, bands at 5 k-points): 51 s on 16 vCPUs (AMD EPYC).", "r²SCAN single point with independent-particle optics, 2 runs (36 atoms, 48 k-points): 24 s (1 k-point for the optics, 62 empty bands) and 3.5 min (102 empty bands) on 16 vCPUs (AMD EPYC).", "Together these used 76 vCPU-minutes."]}}